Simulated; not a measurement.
{"property": "formation energy and charge levels of a defect in a 2D semiconductor or insulator", "host": "monolayer TiS₃ (ZrSe₃ type)", "formula": "TiS3", "defect": "vanadium (V) on a site of Ti", "symbol": "V_Ti", "series": ["Atoms on a site of Ti, in monolayer TiS₃, with what is put in changing", "Monolayers with V on the site of a cation, with the host changing"], "method": "Plane-wave PAW DFT in our DFT code, on a free-standing monolayer that repeats only in its plane, with no symmetry and no vibrations. r²SCAN+rVV10 made 97 rough relaxations in a cell of 64 sites at one k-point, from different sites, remade bonds, random moves and net spins, and from the lowest neutral shapes among 120 relaxations in the learned potential PET-MAD and in another. r²SCAN+rVV10 relaxed the lowest few at each charge in the main cell of 192 sites at Γ, and HSE06, which has no dispersion here, relaxed the lowest few of those, and each charge's shape at the next. r²SCAN+rVV10 also tried HSE06's lowest. rev-vdW-DF2 relaxed only r²SCAN+rVV10's lowest, or failing that HSE06's. Each of these three functionals has its own lattice, which is held. Forces were brought under 0.025 eV/Å. The charges from −2 to +2 were tried. The screened hybrid is a single point on HSE06's structure. It is r²SCAN with a share of exact exchange that follows the sheet's calculated screening, from 8% at short range to 100% at long range. Spin–orbit coupling is only in the values that name it, which are single points with any moment along the normal. Each listed charge's lowest state in the main cell was tested by our DFT code's search for lower electronic states. A charged cell is corrected to a lone defect by our own form of the dielectric-slab correction (after Komsa and others, Phys. Rev. X 4, 031044), with r²SCAN+rVV10's static polarisabilities and the far atoms' potentials.", "lab_check_and_known_error": "This kind missed its lab check for levels, sites and ionisation energies, and passed it for the type of doping. The levels were measured by tunnelling in Mo and W dichalcogenides on substrates, while these sheets are free, and are themselves uncertain by 0.1 to 0.35 eV. With spin–orbit shifts added, HSE06's one-electron levels missed 21 measured depths by 0.30 eV on average (14% of the gap, against a mark of 10%), mostly by being shallower, and ordered 87% of clearly different pairs rightly. Its charge transition levels missed 12 by 0.29 eV (15%), the screened hybrid's by 0.27 (14%), and both ordered only 55% rightly. HSE06 had the measured type of doping in 24 of 26 cases, and the site, shape or spin in 10 of 14, some of them measured on thicker crystals, and two hosts' ionisation energies missed by 3% on average. Before doubtful measurements were set aside those were 25 of 29, 10 of 15 and, for three hosts, 6%. No formation energy was checked against a measurement. In r²SCAN+rVV10, and mostly in Mo and W dichalcogenides, a cell about twice as large moved formation energies and levels by 0.02 eV on average (under 1% of the mean energy or gap), though a shallow carrier's can move by 0.2. In that functional VASP repeated 49 formation energies to 0.02 eV on average (0.7% of their mean size), and 99 levels to under 0.01 eV (0.3% of the gap). In 59 cases from across this kind, a search with three times the starts found an HSE06 state that was over 0.1 eV lower (4% of a typical gap) at 10 of 195 charges, by up to 0.85 eV, though at none in a Mo or W dichalcogenide.", "definitions": "A defect counts as named while its guests stay near their sites and no other atom leaves its own by most of a bond. Other defects of the same atoms, such as swaps, weren't searched in full. Charge transition levels are thermodynamic, between the lowest shapes and spins found at each charge, and include the weakly screened energy of charging a sheet in vacuum. Of the band gaps, only the screened hybrid's and G₀W₀'s have that energy too, so a level just beyond another method's edge (a negative depth) can be inside a free sheet's gap. The screened hybrid's depths can be a few tenths of an eV too large, as its gap is mostly wider than G₀W₀'s and lacks spin–orbit coupling. A substrate or a dielectric would narrow the gap, and make donors and acceptors shallower. A carrier spreads over the cell if its mean weight on the outer half of the atoms is over 60% of that on all. A charge that is only such a carrier isn't counted, and a method that doesn't hold a charge has no value for its levels. A defect that is positive at mid-gap acts as a donor, and one that is negative as an acceptor, while a neutral one may still be a deep trap. There two charges are given where a level lies within 0.1 eV, and a neutral defect's spread carrier counts as given up. The screening length is 2π times the in-plane polarisability. One-electron levels are Kohn–Sham eigenvalues above that method's valence band, aligned by the far atoms with no charge correction. They're among the ten bands on either side of the last filled one, less those that spread over the cell. Without spin or spin–orbit coupling each holds two electrons. HSE06's solid reservoirs have r²SCAN+rVV10's cells, which are scaled to its own minimum unless they hold layers, chains or molecules. In a limit that is rich in one of the host's elements, the monolayer sets the other's, and no further compound is considered. A method in which the monolayer is unstable against its elements has no such limits. Heights count from the bent sheet, and nearest atoms are in Å from the defect's middle, with z along the normal. Moments are Hirshfeld's. A small v is a vacancy.", "notes": ["HSE06 suits metals poorly, so its formation energies that rest on metallic vanadium are less sure, though the levels don't rest on that. In HSE06, r²SCAN+rVV10 and rev-vdW-DF2 that metal has a cohesion of about 3.5, 4.9 and 5.6 eV an atom.", "V_Ti(-1) is counted, in r²SCAN+rVV10 and the runs that start from it, with another shape. There: One V lies 0.16 Å inwards and 0.21 Å sideways from a site of Ti, with 7 S at 2.37, 2.39, 2.44 (×2), 2.46, 2.51 and 2.67 Å and 2 Ti at 3.19 and 3.58 Å. From it, that site's other neighbours are 1 S at 3.42 Å.", "In r²SCAN+rVV10 the level to the charge +2 lies well inside the valence band, and isn't listed.", "At the charge +1, HSE06 didn't hold a further hole at the defect.", "At the charge -2, HSE06 didn't hold a further electron at the defect."], "host_values": {"lattice_constants_Å": {"HSE06": [3.395, 5.007], "r²SCAN+rVV10": [3.401, 5.007], "rev-vdW-DF2": [3.396, 4.993]}, "bonds_in_HSE06_Å": {"S–S": [2.03], "Ti–S": [2.44, 2.47, 2.66]}, "band_gap_eV": {"HSE06": 1.09, "screened hybrid": 1.51, "r²SCAN+rVV10": 0.52, "rev-vdW-DF2": 0.3, "r²SCAN+rVV10 with spin–orbit coupling": 0.52, "G₀W₀ from r²SCAN, on HSE06's structure": 1.37}, "valence_band_from_the_vacuum_eV": {"HSE06": -5.76, "screened hybrid": -6.03, "r²SCAN+rVV10": -5.59, "rev-vdW-DF2": -5.58, "r²SCAN+rVV10 with spin–orbit coupling": -5.59}, "static_screening_length_in_r²SCAN+rVV10_Å": 69.6, "formation_energy_eV_per_formula_unit": {"HSE06": -4.48, "r²SCAN+rVV10": -4.47, "rev-vdW-DF2": -4.16}}, "formation_energy_when_neutral_eV": {"from non-magnetic bcc V and hcp Ti": {"HSE06": 1.15, "r²SCAN+rVV10": 1.45, "rev-vdW-DF2": 1.48}, "on the two limits": "They are lower bounds, since a guest's own compounds with the host's elements may form first, which can raise them by several eV.", "Ti-rich, with V from non-magnetic bcc V": {"HSE06": 1.15, "r²SCAN+rVV10": 1.45, "rev-vdW-DF2": 1.48}, "S-rich, with V from non-magnetic bcc V": {"HSE06": -3.34, "r²SCAN+rVV10": -3.02, "rev-vdW-DF2": -2.68}}, "charge_with_the_Fermi_level_at_mid_gap": {"HSE06": "0", "screened hybrid": "0", "r²SCAN+rVV10": "0", "rev-vdW-DF2": "0"}, "charges_stable_within_the_gap": {"HSE06": [0], "screened hybrid": [0]}, "charge_transition_levels": [{"transition": "(0/-1)", "caution": "Some of these results are doubtful; see the notes after them.", "from_the_vacuum_eV": {"HSE06": -4.56, "screened hybrid": -4.5, "r²SCAN+rVV10": -4.29, "r²SCAN+rVV10 with spin–orbit coupling": -4.29}, "above_the_valence_band_eV": {"HSE06": 1.2, "screened hybrid": 1.52, "r²SCAN+rVV10": 1.3, "r²SCAN+rVV10 with spin–orbit coupling": 1.3}, "below_the_conduction_band_eV": {"HSE06": -0.11, "screened hybrid": -0.02, "r²SCAN+rVV10": -0.78, "r²SCAN+rVV10 with spin–orbit coupling": -0.78}, "notes_on_the_results": {"caution": ["At the charge -1, r²SCAN+rVV10 has another shape or spin than HSE06, and rev-vdW-DF2 starts from that. At the charge -1 the carrier is lower when spread over the cell in r²SCAN+rVV10, where a higher state that holds it is counted."]}}], "agreement_of_the_methods": "HSE06, r²SCAN+rVV10 and rev-vdW-DF2 agree on the sign of the formation energy from the elements, and span 0.33 eV, or 22% of the largest. HSE06, screened hybrid, r²SCAN+rVV10 and rev-vdW-DF2 agree on its charge at mid-gap. From the vacuum, the 3 functionals' (0/-1) levels span 0.27 eV, or 25% of HSE06's gap.", "states": [{"charge": 0, "method": "HSE06", "net_spin_μB": 1, "structure": "One V lies on a site of Ti, with 8 S at 2.44 (×6) and 2.60 (×2) Å and 2 Ti at 3.37 Å.", "largest_moments_μB": ["V 1.24"], "Bader_charges_e": ["V +1.58"], "one_electron_levels_in_the_gap_eV": {"HSE06": [], "r²SCAN+rVV10 with spin–orbit coupling": []}, "nearest_atoms": ["V 0.00 0.00 1.28", "S 1.65 -1.00 2.77", "S -1.65 1.00 2.77", "S 1.65 1.00 2.77", "S -1.65 -1.00 2.77", "S 1.70 0.00 -0.45", "S -1.70 0.00 -0.45", "S 0.00 -2.46 0.42", "S 0.00 2.46 0.42", "Ti 3.37 0.00 1.30", "Ti -3.37 0.00 1.30"]}, {"charge": -1, "method": "HSE06", "net_spin_μB": 2, "structure": "One V lies 0.11 Å outwards and 0.34 Å sideways from a site of Ti, with 7 S at 2.45 (×2) and 2.49 (×5) Å and 2 Ti at 3.36 Å. From it, that site's other neighbours are 1 S at 3.19 Å.", "largest_moments_μB": ["V 1.89"], "Bader_charges_e": ["V +1.51"], "one_electron_levels_in_the_gap_eV": {"HSE06": [], "r²SCAN+rVV10 with spin–orbit coupling": ["0.01: filled", "0.06: filled", "0.34: filled", "0.39: filled"]}, "charge_correction_eV": 0.71, "nearest_atoms": ["V 0.00 0.00 1.47", "S 1.66 -0.30 -0.36", "S -1.66 -0.30 -0.36", "S 1.62 -1.29 2.77", "S -1.62 -1.29 2.77", "S 1.81 0.71 3.01", "S -1.81 0.71 3.01", "S 0.00 2.27 0.44", "S 0.00 -3.01 0.41", "Ti 3.34 -0.29 1.35", "Ti -3.34 -0.29 1.35"], "next_states_found": [{"higher_by_eV": {"HSE06": 0.15}, "net_spin_μB": 2, "structure": "One V lies 0.15 Å inwards and 0.20 Å sideways from a site of Ti, with 7 S at 2.39, 2.41, 2.45 (×2), 2.47, 2.53 and 2.70 Å and 2 Ti at 3.21 and 3.57 Å. From it, that site's other neighbours are 1 S at 3.44 Å."}, {"higher_by_eV": {"HSE06": 0.75}, "net_spin_μB": 0, "structure": "One V lies on a site of Ti, with 8 S at 2.44 (×6) and 2.63 (×2) Å and 2 Ti at 3.27 Å."}]}], "lowest_neutral_shapes_of_the_search": [{"method": "r²SCAN+rVV10, roughly, in the small cell", "above_the_lowest_eV": 0.0, "net_spin_μB": 1, "structure": "One V lies on a site of Ti, with 8 S at 2.45 (×6) and 2.61 (×2) Å and 2 Ti at 3.38 Å."}, {"method": "r²SCAN+rVV10, roughly, in the small cell", "above_the_lowest_eV": 1.74, "net_spin_μB": 1, "structure": "One S lies 0.64 Å beyond the sheet's outer plane of atoms, in line with a site of S on the sheet's far side along the normal, with 1 S at 2.07 Å and 1 Ti at 2.41 Å. One V lies 0.10 Å inwards and 0.11 Å sideways from a site of Ti, with 7 S at 2.25, 2.41 (×2), 2.44 (×2) and 2.58 (×2) Å and 2 Ti at 3.24 and 3.43 Å. A site of S is empty, and around it S–Ti is 2.39 Å, against 2.49 Å in the perfect sheet. Those two sites are 2.49 Å apart. Of the host's atoms, these have drawn apart: S–Ti from 2.49 to 2.98 Å."}, {"method": "r²SCAN+rVV10, roughly, in the small cell", "above_the_lowest_eV": 1.76, "net_spin_μB": 1, "structure": "One S lies 2.06 Å from the sheet's middle plane, bridging two atoms, with 1 S at 2.02 Å and 1 V at 2.26 Å. One V lies 0.63 Å sideways from a site of Ti, with 6 S at 2.17, 2.26, 2.34, 2.36, 2.43 and 2.62 Å and 2 Ti at 3.19 and 3.67 Å. From it, that site's other neighbours are 2 S at 3.46 and 3.68 Å. A site of S is empty, and around it S–Ti is 2.43 Å, against 2.49 Å in the perfect sheet. Those two sites are 2.49 Å apart."}], "run_times": ["r²SCAN+rVV10 single point in our DFT code (64 atoms): 19 s on 4 vCPUs (AMD EPYC).", "r²SCAN+rVV10 rough relaxations of the search, up to eight in turn, in our DFT code, 21 runs (64 atoms): 62 to 1,270 s each on 4 vCPUs (AMD EPYC 9755).", "relaxations with a learned potential, and not DFT (64 atoms): 3 s on one shared H100.", "relaxations with the learned potential PET-MAD, and not DFT (64 atoms): 122 s on 16 vCPUs (Intel Xeon).", "r²SCAN+rVV10 single point in our DFT code, 4 runs (192 atoms): 58 to 240 s each on 16 vCPUs (AMD EPYC, AMD EPYC 9755, Intel Xeon 6975P-C).", "r²SCAN+rVV10 relaxation in our DFT code, 11 runs (192 atoms): 146 to 563 s each on 16 vCPUs (AMD EPYC 9755, Intel Xeon 6975P-C).", "HSE06 single point in our DFT code (192 atoms): 14 s on one H200.", "HSE06 relaxation in our DFT code, 9 runs (192 atoms): 18 to 30 s each on one H100.", "HSE06 search for a lower electronic state in our DFT code, 2 runs (192 atoms): 62 to 71 s each on one H100.", "r²SCAN+rVV10 search for a lower electronic state in our DFT code, 2 runs (192 atoms): 606 to 627 s each on 16 vCPUs (AMD EPYC 9755, Intel Xeon 6975P-C).", "screened hybrid single point in our DFT code (192 atoms): 42 s on one H200.", "screened hybrid single point with a search for a lower electronic state in our DFT code, 2 runs (192 atoms): 125 to 138 s each on one H100.", "rev-vdW-DF2 single point in our DFT code (192 atoms): 39 s on 16 vCPUs (AMD EPYC).", "rev-vdW-DF2 relaxation with a search for a lower electronic state in our DFT code, 2 runs (192 atoms): 502 to 663 s each on 16 vCPUs (AMD EPYC 9755, Intel Xeon Platinum 8488C).", "r²SCAN+rVV10 spin–orbit single point in our DFT code (192 atoms): 20 s on one H200.", "r²SCAN+rVV10 spin–orbit single point with a search for a lower electronic state in our DFT code, 2 runs (192 atoms): 48 to 57 s each on one H100."]}